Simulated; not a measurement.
{"formula": "TiPd6Au2", "space_group": "C2/m", "property": "relaxed structure and formation energy", "method": {"name": "r²SCAN", "program": "dft", "known_error": "On alloys and other crystals with few anions or none in our tests, it missed measured formation enthalpies by 0.05 eV per atom and volumes by 1.5% on average. Its competing phases and elements may have used any of our builds. Put on one zero, their energies agreed within 0.13 meV per atom in nine of ten, but about one magnetic run in fifty ended in another state."}, "notes": ["A learned potential took the relaxation's first steps, and DFT finished it. No distortion of lower symmetry was looked for, except any that an order of spins or orbitals brings, so the crystal may be unstable against one.", "The values with spin–orbit coupling rest on a further run, with no atom moved. All the others leave it out.", "The hull is built from a list of measured and predicted phases of these elements, in the same method. Most of those were relaxed by a learned potential and then loosely by DFT, which in a few left the potential's cell as it was.", "In our tests the cohesive energies of 22 transition metals missed by 0.4 eV per atom on average, and a compound carries its elements' errors in proportion.", "The states at the Fermi level are averaged over about 0.1 eV.", "A label such as Pd1 counts that element's sites, in the structure's order.", "The formation energy is relative to ω-Ti (lower in r²SCAN than its usual form), fcc Pd (ferromagnetic in r²SCAN, unlike the real metal; the moments lower that metal by about 10 meV per Pd atom) and fcc Au."], "structure": {"cell": {"a": 8.786, "b": 4.006, "c": 8.288, "beta": 107.99}, "sites": [["Ti", "2a", 0, 0, 0], ["Pd", "4i", 0.0018, 0, 0.3248], ["Pd", "4i", 0.3354, 0, 0.1083], ["Pd", "4i", 0.3367, 0, 0.4455], ["Au", "4i", 0.3314, 0, 0.7774]], "relaxed_in": "r²SCAN", "before_relaxation": {"source": "a calculated one from the Alexandria database", "space_group": "C2/m", "cell": {"a": 8.859, "b": 4.038, "c": 8.381, "beta": 107.87}, "sites": [["Ti", "2a", 0, 0, 0], ["Pd", "4i", 0.0016, 0, 0.3255], ["Pd", "4i", 0.3354, 0, 0.1085], ["Pd", "4i", 0.3364, 0, 0.4456], ["Au", "4i", 0.3321, 0, 0.778]]}}, "values": {"formation_energy_eV_per_atom": -0.346, "energy_above_hull_meV_per_atom": 23, "cohesive_energy_eV_per_atom": 4.36, "band_gap_eV": 0.0, "states_at_fermi_level_per_eV_per_atom": 0.41, "unenhanced_sommerfeld_coefficient_mJ_per_K2_per_mol_of_atoms": 0.98, "density_g_per_cm3": 12.93, "volume_Å3_per_atom": 15.41, "magnetic_order": "none", "formation_energy_with_spin_orbit_eV_per_atom": -0.355, "band_gap_with_spin_orbit_eV": 0.0, "states_at_fermi_level_with_spin_orbit_per_eV_per_atom": 0.42, "dimensions_of_bonding": 3, "is_polar": false, "nearest_neighbours_Å": {"Ti–Pd": 2.69, "Pd–Au": 2.73, "Pd–Pd": 2.73}, "neighbours": {"Ti": "8 Pd (2 at 2.69, 4 at 2.78 and 2 at 2.80 Å) and 4 Au at 2.81 Å [cuboctahedron]", "Pd1": "1 Ti at 2.69 Å, 3 Au (2 at 2.76 and 1 at 2.79 Å) and 8 Pd at 2.78 to 2.91 Å [cuboctahedron]", "Pd2": "4 Au (1 at 2.73, 1 at 2.78 and 2 at 2.81 Å), 3 Ti (2 at 2.78 and 1 at 2.80 Å) and 5 Pd (2 at 2.78, 1 at 2.79 and 2 at 2.80 Å) [cuboctahedron]", "Pd3": "9 Pd at 2.73 to 2.83 Å and 3 Au (1 at 2.76 and 2 at 2.81 Å) [cuboctahedron]", "Au": "10 Pd at 2.73 to 2.81 Å and 2 Ti at 2.81 Å [cuboctahedron]"}, "shortest_distances_of_other_pairs_Å": {"Au–Au": 3.95}, "lowest_mixture_of_other_formulas": [{"formula": "Ti2Pd9Au", "space_group": "P4/mmm", "share_of_atoms": 0.667, "formation_energy_eV_per_atom": -0.499, "structure_is_from": "Alexandria"}, {"formula": "PdAu", "space_group": "I4_1/amd", "share_of_atoms": 0.333, "formation_energy_eV_per_atom": -0.111, "structure_is_from": "our own calculations"}], "energy_above_that_mixture_meV_per_atom": 23}, "notes_on_the_results": {"notes": ["Another structure of this formula, one built by analogy with a form of ZrPd₆Au₂, in space group P4_2/mnm, lies 23 meV per atom below the crystal. That structure has a formation energy of −0.370 eV per atom and 15.4 Å³ per atom, and is listed with 18 atoms in its primitive cell. On its own mesh of k-points, that structure's gap is zero in r²SCAN.", "No lower state came from starting with parallel or opposed spins."]}, "run_times": {"relaxation_and_ground_state": ["The learned potential PET-MAD, first guess at the structure, which DFT may not use (9 atoms): 12 s on 4 vCPUs (Intel Xeon).", "r²SCAN single point, 6 runs (9 atoms): from 14 s (240 k-points, light settings) to 21 s (288 k-points, light settings) on 4 vCPUs (Intel Xeon), summing to 1.8 min.", "r²SCAN single point, 9 runs: from 6 s (9 atoms, 240 k-points, spin-polarised, light settings) to 67 s (18 atoms, 120 k-points, spin-polarised, light settings) on 16 vCPUs, summing to 3.7 min.", "r²SCAN relaxation (9 atoms, 288 k-points, 5 steps): 15 s on 16 vCPUs (Intel Xeon).", "r²SCAN single point with band energies (9 atoms, 320 k-points, bands at 418 k-points): 38 s on 16 vCPUs (Intel Xeon).", "r²SCAN single point with density of states (9 atoms, 144 k-points, 1,152-point k-mesh for the density of states): 23 s on 16 vCPUs (Intel Xeon).", "r²SCAN+SOC single point with density of states (9 atoms, 144 k-points, 1,152-point k-mesh for the density of states): 32 s on 16 vCPUs (AMD EPYC).", "Together these used 96 vCPU-minutes."]}}